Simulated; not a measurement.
{"property": "capture of carriers at a defect's level", "host": "α-quartz SiO₂", "formula": "SiO2", "space_group": "P3_221", "defect": "B on a site of Si next to S on a site of O", "symbol": "B_Si–S_O", "level": "(+2/+1)", "method": "Every value is calculated by DFT, and not measured, in our plane-wave PAW DFT code. Each is under its method's name: the screened hybrid HSE06; DD-r²SCAN, which is r²SCAN with a share of 1/ε∞ = 0.417 of unscreened exact exchange; the middle-range hybrid HISS; or plain r²SCAN, whose gap is too narrow. The cell has 144 sites, on r²SCAN's lattice, with one mean-value k-point and smooth cutoffs centred on 510 eV (HSE06 and HISS) and 540 eV (DD-r²SCAN and r²SCAN). Each charge's start came from a search of many sites, shapes and spins in r²SCAN and HSE06, on an earlier build. HSE06 relaxed those starts. To find two states that a downhill path joins, one charge's structure is then given the other charge and relaxed. Each method relaxed both states at those spins, and followed each along the line through the minima, with closed shells kept unpolarised. Lower electronic states were searched for at both minima's structures, and not at the other points. The points take a looser SCF tolerance than the default, which moved a test's energy by under 0.2 meV. Where the carrier leaves its orbital on the defect, the difference of the two curves is extended as a straight line. Levels have Kumagai and Oba's correction (Phys. Rev. B 89, 195205), and count from that method's own band edges. The ions beyond the cell are added, as a second vibration that a point charge displaces, to the relaxation energies, Huang–Rhys factors, light, barriers and cross-sections. Cross-sections follow Alkauskas, Yan and Van de Walle (Phys. Rev. B 90, 075202), on each method's anharmonic curves. All take HSE06's electron–phonon coupling with the bands within 26 meV of the edge, uncorrected for the cell's charge, and a point charge's Sommerfeld factor at HSE06's harmonic mean mass. That analysis is by our own code. There is no spin–orbit coupling, dispersion term, vibrational entropy or narrowing of the gap by vibrations.", "lab_check": {"result": "This kind missed most of the marks that were set before it was compared with measurements. Only its levels passed. The figures are HSE06's, mostly for Si, Ge and GaN, and no gate oxide or silicon nitride was checked.", "levels": "Passed in HSE06 and DD-r²SCAN, and missed in the other two. 55 of 57 were found, and missed by 0.13 eV on average (10% of the gap), and by up to 0.67. DD-r²SCAN's missed by 0.13, HISS's by 0.18 and r²SCAN's by 0.28. Differences within a host missed by 0.14 eV, which is 90% of their mean size, though those over 0.2 eV had the right sign in 93% of pairs. The only three in oxides (Ga₂O₃ and ZnO) were all about 0.4 eV too shallow (34 to 71% of their depth). HSE06's gaps of GaN and AlN are 8% too narrow, and the other hybrids' 5 to 16% too wide. Oxides' gaps may be further off.", "relaxation_energies": "Missed. 20 were too large by 0.17 eV on average (53% of the measured mean), as an offset and not a factor, and the other hybrids' were larger still. In GaN about 0.07 eV of that comes from how the measured ones are defined. Changes within a host were good to 28%, and those over 0.1 eV had the right sign in 96% of pairs. Ten phonon energies were 37% too low, largely as they leave out the ions beyond the cell.", "light": "Missed. All 16 energies were too low, by 0.45 eV on average (17%; DD-r²SCAN's missed by 12% and HISS's by 11%) and by up to 1.3 in ZnO, though changes over 0.2 eV within a host all had the right sign. Ten widths in GaN were within 11% on average, but their order was unreliable.", "cross_sections": "Missed badly. 30 of 44 got a value. The 16 that release under three times their relaxation energy were off by a median factor of 10, and by up to 10⁵. The other 14 were off by a median factor of about 6,000, and by up to 10¹⁰ or more, nearly all too low, as were all 7 at attractive centres.", "barriers": "Missed. The cross-sections' own had a value for only 11, which missed by 0.02 eV on average, or as much as their size. Of the 16 classical barriers on the curves, 8 were under 0.1 eV, and the rest were 0.12 to 2.3 eV. So a high barrier or a small cross-section here doesn't show that the real capture is slow."}, "known_error": "A random sample, of 69 levels of 25 defects, was repeated in HSE06 in a cell about twice as large, at one k-point. In gaps over 2 eV the levels moved by 0.3% of the gap on average, the relaxation energies by 1.5% of their mean and the barriers by 5% of theirs. In narrower gaps those were 1.3%, 7% and 27%, the last mostly in a few cases. Cross-sections typically moved under twofold, but at worst by over 10⁵ (in Ge). By the later, fuller set of those repeats, about one in nine distances between the minima, and one in seven Huang–Rhys factors, moved by 10% or more. Searching 26 crossings in all coordinates changed their barriers by about 20% of their mean, and lowered 5 by over 0.1 eV. In a small cell, VASP's HSE06 repeated 172 sums of the two relaxation energies to 0.3% of their mean in the wider gaps, and to 0.5% in the narrower. In one more it ended in another electronic state, and was 55% higher. A barrier that rests on an extended curve is rough. Searching 61 defects again, with three times the random moves, found a lower state at 7 of their 183 stable charges (4%).", "definitions": "Q is the mass-weighted distance along the straight line from the higher charge's minimum (x = 0) to the lower's (x = 1). A charge's relaxation energy is its energy at the other's structure above its own minimum. Its phonon energy is from the cell's curvature along Q about that minimum, and its Huang–Rhys factor counts the phonons in its relaxation. A barrier on the curves is the least classical energy at which the two states meet, with the carrier at its band's edge. Tunnelling or a crossing off the line can make a real activation energy far lower, and a repulsive centre's field adds to it. Marcus's is (released − λ)²/4λ, for the mean relaxation energy λ, where the two are within twofold. A capture is inverted if it releases more than the final charge's relaxation energy. Light's energies are vertical ones, between the level and that band's edge. They're given where they lie in the gap and both charges keep the carrier on the defect, and don't show that it glows. A width is at half height, for a Gaussian. It takes one vibration along the line for all those in the cell, and so is narrower than they would give wherever soft and stiff ones both take part. A cross-section is for direct capture by many phonons alone, into one final structure, and is the coefficient over √(3kT/m), with the density-of-states mass. It leaves out capture through excited or hydrogen-like states, other vibrations, Auger capture and light, so a real one can be far larger. The carrier is taken to be in its band, though many oxides trap holes by themselves. A host's atom between the sites, with an empty site beside it, has sometimes just swung aside by about 1 Å, with its bonds whole. A small v is a vacancy.", "notes_with_values_in_HSE06_unless_they_name_another_method": ["Some of these results are doubtful; see the notes after them."], "band_gap_eV": {"HSE06": 7.82, "DD-r²SCAN": 10.58, "HISS": 8.97, "r²SCAN": 6.61}, "level_above_valence_band_eV": {"HSE06": 1.96, "DD-r²SCAN": 3.64, "HISS": 2.6, "r²SCAN": 1.15}, "distance_between_the_minima_u½Å": {"HSE06": 3.58, "DD-r²SCAN": 4.0, "HISS": 3.84, "r²SCAN": 3.49}, "longest_move_of_an_atom_Å": {"HSE06": 0.38, "DD-r²SCAN": 0.4, "HISS": 0.39, "r²SCAN": 0.36}, "part_of_each_relaxation_energy_from_ions_beyond_the_cell_eV": 0.33, "states": [{"charge": 2, "net_spin_μB": 1, "structure_in_HSE06": "One S lies between the sites, with 1 O at 1.58 Å and 1 Si at 2.37 Å. One B lies between the sites, with 3 O at 1.33 to 1.52 Å. A 4-fold site of Si is empty, 1.56 Å from the S and 2.04 Å from the B. A 2-fold site of O is empty, 1.04 Å from the S and 3.38 Å from the B. The two empty sites are 1.62 Å apart. Those two atoms are 3.53 Å apart.", "relaxation_energy_eV": {"HSE06": 1.25, "DD-r²SCAN": 1.34, "HISS": 1.32, "r²SCAN": 1.19}, "phonon_energy_meV": {"HSE06": 24, "DD-r²SCAN": 23, "HISS": 23, "r²SCAN": 24}, "Huang_Rhys_factor": {"HSE06": 41.0, "DD-r²SCAN": 47.0, "HISS": 45.0, "r²SCAN": 38.0}}, {"charge": 1, "net_spin_μB": 0, "structure_in_HSE06": "One S lies 0.76 Å from a 2-fold site of O, with 1 O at 1.68 Å and 1 Si at 2.17 Å. One B lies between the sites, with 3 O at 1.32 to 1.54 Å. A 4-fold site of Si is empty, 1.31 Å from the S and 2.13 Å from the B. Those two atoms are 3.33 Å apart.", "relaxation_energy_eV": {"HSE06": 1.29, "DD-r²SCAN": 1.37, "HISS": 1.35, "r²SCAN": 1.25}, "phonon_energy_meV": {"HSE06": 27, "DD-r²SCAN": 26, "HISS": 27, "r²SCAN": 27}, "Huang_Rhys_factor": {"HSE06": 38.0, "DD-r²SCAN": 42.0, "HISS": 41.0, "r²SCAN": 37.0}}], "electron_capture": {"reaction": "B_Si–S_O(+2) + e⁻ → B_Si–S_O(+1)", "centre": "attractive", "energy_released_eV": {"HSE06": 5.86, "DD-r²SCAN": 6.94, "HISS": 6.37, "r²SCAN": 5.46}, "barrier_on_the_curves_eV": {"HSE06": "over 2.5", "DD-r²SCAN": "over 2.5", "HISS": "over 2.5", "r²SCAN": "over 2.5"}, "Marcus's_barrier_eV": {"HSE06": "over 2.5", "DD-r²SCAN": "over 2.5", "HISS": "over 2.5", "r²SCAN": "over 2.5"}, "emitted_light_eV": {"HSE06": 4.57, "DD-r²SCAN": 5.56, "HISS": 5.02, "r²SCAN": 4.21}, "its_width_at_0_K_eV": {"HSE06": 0.59, "DD-r²SCAN": 0.58, "HISS": 0.58, "r²SCAN": 0.59}, "absorbed_light_that_frees_the_carrier_eV": {"HSE06": 7.11, "DD-r²SCAN": 8.28, "HISS": 7.69}, "doubts_on_the_cross_section": "In HSE06 the capture releases over three times its relaxation energy, where one vibration gives far too little, and other routes usually take over. An attractive centre often captures much faster through its hydrogen-like states.", "direct_multiphonon_cross_section_at_300_K_cm²": {"HSE06": "under 1e-24", "DD-r²SCAN": "under 1e-24", "HISS": "under 1e-24", "r²SCAN": "under 1e-24"}, "in_HSE06": {"coupling_eV_per_u½Å": 0.015, "coupling_taken_at": "B_Si–S_O(+1)", "Sommerfeld_factor_at_300_K": 51.0}}, "hole_capture": {"reaction": "B_Si–S_O(+1) + h⁺ → B_Si–S_O(+2)", "centre": "repulsive", "energy_released_eV": {"HSE06": 1.96, "DD-r²SCAN": 3.64, "HISS": 2.6, "r²SCAN": 1.15}, "barrier_on_the_curves_eV": {"r²SCAN": 0.0}, "Marcus's_barrier_eV": {"HSE06": 0.09, "DD-r²SCAN": 0.97, "HISS": 0.3, "r²SCAN": 0.0}, "emitted_light_eV": {"HSE06": 0.71, "DD-r²SCAN": 2.31, "HISS": 1.29}, "its_width_at_0_K_eV": {"DD-r²SCAN": 0.59, "HISS": 0.59}, "absorbed_light_that_frees_the_carrier_eV": {"HSE06": 3.26, "DD-r²SCAN": 5.02, "HISS": 3.96, "r²SCAN": 2.4}, "doubts_on_the_cross_section": "A point charge overstates the repulsion of so heavy or weakly screened a carrier.", "direct_multiphonon_cross_section_at_300_K_cm²": {"HSE06": "under 1e-24", "DD-r²SCAN": "under 1e-24", "HISS": "under 1e-24"}, "in_HSE06": {"coupling_eV_per_u½Å": 0.0063, "coupling_taken_at": "B_Si–S_O(+1)", "Sommerfeld_factor_at_300_K": 4.2e-10}}, "agreement_between_methods": {"the_level_lies": {"in the gap's lower half": "HSE06, DD-r²SCAN, HISS and r²SCAN"}, "the_lower_barrier_on_the_curves_is": {"the hole's": "HSE06, DD-r²SCAN, HISS and r²SCAN"}, "the_electron's_capture_is": {"inverted": "HSE06, DD-r²SCAN, HISS and r²SCAN"}, "the_hole's_capture_is": {"inverted": "HSE06, DD-r²SCAN and HISS", "not inverted": "r²SCAN"}, "range_of_λ_among_the_hybrids_as_percent_of_its_mean": 6}, "atoms_in_HSE06": {"orbital_that_takes_the_carrier": "By Löwdin's projections at x = 0.5 and one k-point, which can make like atoms differ, it has 72% on S1 (mostly p) and 16% on O4 (mostly p), and 0% on the half of the atoms that is furthest from the defect.", "bonds_and_near_distances_that_change_most_Å_from_+2_to_+1": ["Si1–S1 2.369 → 2.165", "O4–S1 1.577 → 1.680", "Si2–O4 1.745 → 1.653", "Si1–O5 1.587 → 1.624", "Si2–O7 1.595 → 1.623", "Si3–O6 1.646 → 1.617"], "columns": "atom | place at x = 0, in Å from the defect's middle | move to x = 1, in Å | moments at x = 0 and 1, in μB | Bader charges likewise", "nearest_atoms": ["S1 | -0.47 -1.25 0.27 | 0.03 0.36 0.10 | 0.68 0.00 | 0.62 -0.11", "B1 | 1.30 1.66 -0.64 | 0.08 0.03 -0.05 | 0.00 0.00 | 2.43 2.43", "O1 | 0.06 1.73 -1.11 | 0.09 0.04 -0.06 | 0.00 0.00 | -1.65 -1.65", "O2 | 1.72 0.74 0.23 | 0.18 0.08 -0.07 | 0.02 0.00 | -1.65 -1.66", "O3 | 2.32 2.69 -1.12 | 0.06 0.07 -0.07 | 0.00 0.00 | -1.69 -1.69", "Si1 | -2.41 -0.33 1.26 | 0.05 -0.08 -0.02 | 0.02 0.00 | 3.21 3.21", "O4 | -0.29 -1.29 -1.30 | -0.07 -0.04 0.04 | 0.18 0.00 | -1.36 -1.40", "O5 | -1.99 0.82 2.27 | -0.08 -0.08 0.08 | 0.01 0.00 | -1.67 -1.67", "O6 | -2.81 -1.66 2.05 | -0.11 -0.03 0.00 | 0.01 0.00 | -1.66 -1.68", "Si2 | 0.90 -2.28 -2.10 | -0.11 0.04 0.10 | 0.01 0.00 | 3.34 3.34", "O7 | 1.68 -1.43 -3.20 | -0.04 0.01 0.08 | 0.00 0.00 | -1.67 -1.67", "Si3 | -3.85 -2.19 3.21 | -0.06 -0.04 0.01 | 0.00 0.00 | 3.35 3.35"]}, "curves_in_HSE06": {"columns": "x | Q in u½Å | the cell's energy in eV above its own minimum, of B_Si–S_O(+2) | of B_Si–S_O(+1). Brackets mark a point that the curve leaves out, as one charge's electrons are changing their state there or before it, and a dash one that wasn't obtained.", "points": ["-1.60 | -5.74 | 2.614 | 5.820", "-1.20 | -4.31 | 1.419 | 4.152", "-0.81 | -2.89 | 0.613 | 2.832", "-0.39 | -1.41 | 0.142 | 1.757", "0.00 | 0.00 | 0.000 | 0.960", "0.25 | 0.90 | 0.057 | 0.564", "0.50 | 1.79 | 0.227 | 0.262", "0.75 | 2.69 | 0.514 | 0.068", "1.00 | 3.58 | 0.921 | 0.000", "1.36 | 4.88 | 1.720 | 0.154", "1.71 | 6.13 | 2.711 | 0.607", "2.07 | 7.43 | (3.909) | 1.396", "2.46 | 8.83 | – | 2.588"]}, "host_crystal": {"primitive_cell_Å": ["4.9192 0.0000 0.0000", "-2.4596 4.2602 0.0000", "0.0000 0.0000 5.4160"], "supercell_matrix": [[-2, 1, 0], [-2, -3, 0], [2, 1, 2]], "nearest_image_Å": 13, "means_over_directions_in_r²SCAN": {"optical_permittivity": 2.4, "static_permittivity": 4.5, "mean_longitudinal_optical_phonon_meV": 124}, "masses_of_one_band_and_valley_in_HSE06": {"electron": {"density_of_states": 0.49, "harmonic_mean": 0.49}, "hole": {"density_of_states": 4.2, "harmonic_mean": 3.0}}}, "notes_on_the_results": {"notes_with_values_in_HSE06_unless_they_name_another_method": ["In B_Si–S_O(+2), S has left its site.", "In B_Si–S_O(+2), B has left its site.", "This B_Si–S_O(+1) lies 1.23 eV above the lowest that was found at that charge, and so is metastable. The level between the two charges' lowest states is at 0.73 eV from the valence band's edge.", "In B_Si–S_O(+1), B has left its site.", "A level that involves a strongly relaxed state can depend on the cell. "]}, "run_times": ["HSE06 relaxation and search for lower electronic states in our DFT code, 4 runs (144 atoms): 20 to 31 s each on one H100.", "HSE06 in our DFT code: both charges' relaxations, the points of both curves, and the searches for lower electronic states (144 atoms): 127 s on one H100.", "HSE06 relaxation of the perfect supercell, and band edges in the primitive cell, in our DFT code (144 atoms): 15 s on one H200.", "HSE06 electron–phonon couplings with the band edges in our DFT code (144 atoms): 125 s on one H100.", "DD-r²SCAN in our DFT code: both charges' relaxations, the points of both curves, and the searches for lower electronic states (144 atoms): 228 s on one H100.", "DD-r²SCAN relaxation of the perfect supercell, and band edges in the primitive cell, in our DFT code (144 atoms): 14 s on one H200.", "HISS in our DFT code: both charges' relaxations, the points of both curves, and the searches for lower electronic states (144 atoms): 209 s on one H100.", "HISS relaxation of the perfect supercell, and band edges in the primitive cell, in our DFT code (144 atoms): 24 s on one H200.", "r²SCAN in our DFT code: both charges' relaxations, the points of both curves, and the searches for lower electronic states (144 atoms): 563 s on 32 vCPUs (AMD EPYC 9755).", "r²SCAN relaxation of the perfect supercell, and band edges in the primitive cell, in our DFT code (144 atoms): 10 s on 32 vCPUs (AMD EPYC)."]}